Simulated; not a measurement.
{"material": "amorphous Hf₉₂Sr₈ oxide", "family": "amorphous high-κ oxides", "design": {"base": "Hf", "second": "Sr", "second_percent": 8, "third": null, "third_percent": 0, "fourth": null, "fourth_percent": 0, "nitrogen": 0}, "nominal_atomic_percent": {"Hf": 31.51, "O": 65.75, "Sr": 2.74}, "method": "One cell of this glass, which learned potentials quenched from the melt and DFT then relaxed. One cell's values scatter about the glass's. Springs kept the hot anions from pairing. So fast a quench leaves more disorder than a real glass has, and the composition may really crystallise or unmix. VASP then calculated the cells in r²SCAN+rVV10 at one k-point, without spin. A cell counts as relaxed if no force is over 0.15 eV/Å. A learned potential proposes how the ions follow a strain or a field, and directions in which it slides are pinned. That can leave one cell's modulus a fifth too high. The moduli are Voigt's averages, an upper bound. Neighbours are counted within 1.32 times the cation's usual distance to its three nearest anions, and their means are over the cations. The mean bond length averages each kind of bond's median. The formation energy is from the elements' crystals and molecules, whose runs had their own cutoff and k-meshes, with no correction. The electrons' responses are plain r²SCAN's. The spectrum is of independent electrons on a finer mesh, with the empty bands raised by HSE06's shift. Tauc's line is fitted where α is 30,000 to 200,000 per cm, and no gap is given where it ends well below the cells' lowest transitions. The index is at 633 nm, from ε∞ in a finite field, with that spectrum's dispersion.", "check_against_measurements": {"summary": "Against measurements on dense films and bulk glasses of oxides and oxynitrides, this method's mean error, and its root-mean-square error in a change, were: density 1% low and 5% (45 cases); Young's modulus 18% low and 21% (29 cases); index 1% high and 3% (34 cases); dielectric constant κ 3% low and 37% (76 cases); Tauc gap 13% low and 23% (31 cases, and 1 with no value). Over amorphous materials of all sorts, they were 1% high and 2% for 50 bond lengths, and 1% high and 13% for 53 coordination numbers. No formation energy or thermal conductivity was compared.", "properties": {"density": {"bar": "met", "least_change_taken_as_resolved": "12%"}, "Young's modulus": {"bar": "missed, with an error in a change of 21% (23% among films), against a bar of 11% and 64% for predicting no change", "least_change_taken_as_resolved": "26%"}, "refractive index": {"bar": "missed, with an error in a change of 4.1% among films, against a bar of 3.5% and 19% for predicting no change", "least_change_taken_as_resolved": "7%"}, "dielectric constant κ": {"bar": "missed, with an error in a change of 37% (45% among films), against a bar of 15% and 90% for predicting no change", "least_change_taken_as_resolved": "57%"}, "Tauc gap": {"bar": "missed, with an error in a change of 23%, against a bar of 9% and 39% for predicting no change", "least_change_taken_as_resolved": "26%"}, "mean bond length": {"bar": "missed, with an error in a change of 2.7% among films, against a bar of 2% and 22% for predicting no change", "least_change_taken_as_resolved": "4%"}, "mean coordination number": {"bar": "missed, with an error in a change of 13% (15% among films), against a bar of 10% and 69% for predicting no change", "least_change_taken_as_resolved": "17%"}}}, "atoms_in_the_cell": {"Hf": 31, "O": 65, "Sr": 3}, "density_g_per_cm3": 8.734, "youngs_modulus_gpa": 140.761, "mean_coordination": 6.206, "mean_bond_length_angstrom": 2.147, "formation_energy_ev_per_atom": -3.718, "static_dielectric_constant": 16.331, "refractive_index": 2.027, "tauc_gap_ev": 5.636, "bulk_modulus_gpa": 119.694, "shear_modulus_gpa": 53.973, "electronic_dielectric_constant": 3.994, "hse06_gap_between_levels_at_gamma_ev": 5.604, "failures": [], "structure_from_the_learned_potential": {"cubic_cell_side_angstrom": 10.938, "positions_angstrom": {"Hf": [[9.244, 10.23, 2.876], [9.33, 7.889, 0.441], [5.633, 10.248, 2.658], [3.911, 10.466, 5.444], [0.308, 0.793, 5.408], [1.88, 7.339, 5.843], [0.673, 0.303, 0.573], [6.841, 9.492, 10.46], [10.665, 5.234, 1.294], [9.738, 9.15, 7.836], [4.293, 4.305, 9.058], [2.829, 6.135, 1.377], [4.752, 6.721, 4.054], [3.191, 1.643, 2.21], [1.412, 8.965, 3.07], [1.023, 4.174, 7.309], [5.978, 5.953, 0.376], [4.312, 3.141, 5.465], [6.363, 3.706, 2.882], [9.795, 2.714, 3.105], [5.635, 2.182, 0.116], [1.16, 7.229, 9.206], [4.189, 8.032, 8.204], [8.747, 1.873, 0.179], [6.078, 6.035, 6.917], [9.645, 1.837, 8.001], [9.136, 4.942, 8.87], [7.419, 1.338, 4.981], [1.575, 4.381, 4.068], [7.085, 8.698, 5.495], [3.452, 9.587, 0.265]], "O": [[8.665, 3.039, 9.469], [0.792, 5.553, 5.721], [7.048, 5.247, 1.848], [1.527, 1.971, 1.171], [2.141, 0.352, 5.682], [6.056, 8.126, 7.219], [0.556, 7.663, 4.27], [5.018, 9.571, 9.552], [0.648, 8.276, 7.3], [5.094, 4.211, 7.103], [4.088, 6.937, 5.98], [3.048, 2.911, 3.752], [5.797, 2.262, 4.328], [10.244, 0.972, 9.92], [10.497, 4.635, 3.339], [8.783, 8.201, 6.474], [4.562, 0.572, 0.94], [6.348, 10.624, 5.675], [6.712, 6.716, 5.05], [7.954, 1.683, 6.9], [10.766, 9.407, 1.479], [10.398, 8.354, 9.681], [4.615, 2.237, 9.323], [9.829, 6.885, 2.047], [4.374, 1.387, 6.43], [0.603, 2.063, 7.2], [7.277, 7.486, 10.73], [5.227, 4.745, 4.294], [3.65, 9.675, 7.247], [5.185, 6.25, 8.782], [9.892, 3.763, 7.372], [2.532, 6.68, 7.82], [5.371, 9.097, 1.086], [9.762, 3.433, 1.127], [2.051, 10.689, 10.179], [8.089, 3.241, 3.969], [1.628, 4.645, 1.968], [0.124, 5.597, 8.566], [0.46, 2.52, 4.331], [2.754, 8.894, 4.625], [2.257, 10.592, 1.85], [9.826, 1.012, 1.732], [2.409, 3.752, 8.69], [2.635, 8.154, 1.605], [8.239, 9.546, 1.069], [3.881, 5.4, 10.802], [10.12, 10.932, 7.009], [7.829, 5.699, 7.686], [4.7, 3.05, 1.711], [1.089, 6.387, 0.172], [2.8, 6.092, 3.727], [7.05, 0.765, 10.412], [4.149, 0.288, 3.534], [9.384, 5.853, 10.656], [2.485, 3.822, 5.933], [9.319, 0.978, 4.363], [6.048, 4.143, 10.344], [7.246, 2.468, 1.415], [5.421, 8.784, 4.027], [7.311, 0.212, 3.102], [8.416, 8.808, 3.946], [8.055, 9.692, 8.881], [4.793, 6.512, 1.976], [0.186, 10.374, 3.876], [2.92, 8.118, 9.882]], "Sr": [[9.414, 6.515, 4.538], [2.601, 1.111, 8.223], [6.062, 0.501, 8.01]]}}, "structure_relaxed_by_dft": {"cubic_cell_side_angstrom": 10.913, "positions_angstrom": {"Hf": [[9.226, 10.208, 2.871], [9.316, 7.87, 0.447], [5.629, 10.238, 2.64], [3.926, 10.422, 5.418], [0.314, 0.797, 5.389], [1.883, 7.319, 5.829], [0.671, 0.293, 0.566], [6.831, 9.468, 10.427], [10.63, 5.221, 1.296], [9.731, 9.137, 7.826], [4.276, 4.282, 9.039], [2.818, 6.11, 1.371], [4.733, 6.736, 4.037], [3.18, 1.64, 2.207], [1.405, 8.937, 3.058], [1.021, 4.178, 7.302], [5.961, 5.948, 0.359], [4.293, 3.137, 5.452], [6.341, 3.706, 2.882], [9.769, 2.709, 3.094], [5.626, 2.174, 0.125], [1.155, 7.214, 9.184], [4.181, 7.998, 8.187], [8.736, 1.862, 0.18], [6.048, 6.005, 6.878], [9.626, 1.831, 7.982], [9.097, 4.929, 8.846], [7.404, 1.347, 4.961], [1.563, 4.373, 4.059], [7.071, 8.682, 5.504], [3.447, 9.554, 0.262]], "O": [[8.652, 3.029, 9.452], [0.778, 5.546, 5.711], [7.029, 5.244, 1.836], [1.536, 1.968, 1.139], [2.143, 0.327, 5.637], [6.047, 8.101, 7.206], [0.546, 7.656, 4.277], [5.0, 9.541, 9.529], [0.666, 8.26, 7.294], [5.071, 4.189, 7.096], [4.085, 6.916, 5.985], [3.043, 2.916, 3.743], [5.774, 2.26, 4.314], [10.224, 0.953, 9.894], [10.462, 4.627, 3.334], [8.777, 8.185, 6.464], [4.555, 0.566, 0.946], [6.329, 10.606, 5.663], [6.686, 6.717, 5.022], [7.934, 1.67, 6.888], [10.74, 9.375, 1.474], [10.376, 8.342, 9.662], [4.586, 2.223, 9.315], [9.809, 6.876, 2.058], [4.353, 1.379, 6.416], [0.607, 2.068, 7.16], [7.267, 7.471, 10.7], [5.218, 4.751, 4.309], [3.627, 9.629, 7.217], [5.183, 6.227, 8.763], [9.863, 3.758, 7.352], [2.519, 6.625, 7.803], [5.361, 9.068, 1.083], [9.749, 3.418, 1.115], [2.042, 10.638, 10.147], [8.062, 3.235, 3.972], [1.619, 4.622, 1.965], [0.11, 5.582, 8.563], [0.476, 2.506, 4.291], [2.771, 8.846, 4.591], [2.25, 10.57, 1.852], [9.818, 1.008, 1.727], [2.387, 3.735, 8.691], [2.629, 8.13, 1.592], [8.216, 9.537, 1.068], [3.869, 5.383, 10.773], [10.118, 10.909, 6.996], [7.813, 5.684, 7.63], [4.688, 3.049, 1.716], [1.076, 6.379, 0.181], [2.787, 6.082, 3.727], [7.028, 0.757, 10.401], [4.15, 0.302, 3.526], [9.352, 5.841, 10.638], [2.475, 3.829, 5.922], [9.307, 0.981, 4.356], [6.037, 4.133, 10.316], [7.237, 2.482, 1.414], [5.396, 8.795, 4.039], [7.303, 0.238, 3.087], [8.392, 8.804, 3.948], [8.035, 9.686, 8.837], [4.78, 6.504, 1.974], [0.194, 10.355, 3.853], [2.918, 8.076, 9.863]], "Sr": [[9.386, 6.496, 4.548], [2.583, 1.087, 8.193], [6.042, 0.508, 7.994]]}}, "run_times": ["melt and quench on the learned potential PET-MAD-S 1.6 (with VASP's single points, to correct its pressure), 6 runs (99 to 102 atoms): 3,470 to 11,429 s each on 4 vCPUs (AMD EPYC, Intel Xeon).", "r²SCAN+rVV10 relaxation in VASP, 6 runs (99 to 102 atoms): 352 to 3,024 s each on 16 vCPUs (AMD EPYC, Intel Xeon).", "r²SCAN response to a field in VASP, 4 runs (99 to 102 atoms): 744 to 2,336 s each on 16 vCPUs (AMD EPYC, Intel Xeon).", "r²SCAN+rVV10 force constants in VASP, 4 runs (99 to 102 atoms): 792 to 1,250 s each on 16 vCPUs (AMD EPYC).", "r²SCAN+rVV10 elastic constants in VASP, 6 runs (99 to 102 atoms): 1,091 to 1,720 s each on 16 vCPUs (AMD EPYC, Intel Xeon).", "HSE06 levels in VASP, 4 runs (99 to 102 atoms): 174 to 356 s each on 16 vCPUs (AMD EPYC).", "r²SCAN optical spectrum in VASP, 4 runs (99 to 102 atoms): 684 to 1,121 s each on 16 vCPUs (AMD EPYC, Intel Xeon)."]}